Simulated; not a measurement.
{"material": "amorphous SiO₂/largely crystalline HfO₂ with an oxide layer of 50% Hg and 50% La", "family": "dipole layers between amorphous silica and largely crystalline hafnia", "design": {"dopant": "La", "codopant": "Hg", "share": 50}, "added_cations_1e14_per_cm2": {"Hg": 3.63, "La": 3.63}, "method": "Learned potentials made this structure. NEP89 quenched the two films, and PET-MAD relaxed them, and then, with every mass set to 25 u, melted the middle of the stack at 5000 K, held it at 3200 K for 4.5 ps, cooled it to 1400 K in 9 ps and then to 100 K, and relaxed it. r²SCAN at 500 eV (PAW, Γ point, dipole correction) then relaxed it for up to 12 steps, towards 0.12 eV/Å. Atoms tagged 0 stayed where the potentials put them, and those tagged 2 moved as one body. The undoped stacks' and crystalline oxides' values were calculated beforehand in the DFT code, with the same PAW files. A threshold shift is the vacuum step of a blank, which is the same stack with a layer of HfO₂, less this stack's.", "check_against_measurements": "This method missed its check: for six elements, differences between mean shifts were 0.32 V off, where 0.25 was allowed and predicting no change gives 0.44. That supports a large change's direction, and not its size. The other quantities are unchecked. No measured shift was compared for Hg.", "limits": "There is no silicon channel, gate metal or fixed charge, and the layer was put at the interface by hand. The potentials have no explicit long-range electrostatics. PET-MAD's energies favour large dipoles more than r²SCAN's do, so it probably exaggerates differences between layers. The slab's free faces can set its gap. The melt's height is fixed by an assumed volume for each oxide, which the added thickness mostly repeats.", "note": "This is one small glass. Its step scatters from glass to glass by 0.6 to 1.2 V, depending on the layer, so only the mean of many is a prediction. A state's shares are as the DFT code divides it among the atoms, and another division would give other shares.", "zero_of_the_shifts": "The blank only adds HfO₂ to HfO₂, which should shift nothing, yet its vacuum step lies 0.26 ± 0.05 V from that of the stack with no layer, for an unknown cause. So the zero of these shifts is unsure by about that much, and those from the blank were mostly more negative than the measured ones.", "r2SCAN": {"vacuum_step_hafnia_less_silica_eV": -0.67, "slab_gap_eV": 2.107, "highest_filled_state_shares": {"O": 0.94, "Si": 0.0, "Hf": 0.04, "La": 0.01, "Hg": 0.0}, "lowest_empty_state_shares": {"O": 0.52, "Si": 0.03, "Hf": 0.01, "La": 0.01, "Hg": 0.43}, "threshold_shift_V": -0.938, "largest_force_left_eV_per_angstrom": 0.762, "dopants": {"Hg": {"effective_coordination_number": 2.41, "oxygen_bond_angstrom": 2.119, "share_of_its_oxygens_on_Si": 0.62, "share_of_its_oxygens_on_Hf": 0.38}, "La": {"effective_coordination_number": 6.18, "oxygen_bond_angstrom": 2.463, "share_of_its_oxygens_on_Si": 0.39, "share_of_its_oxygens_on_Hf": 0.74}}, "Si_O_Si_bridges": 40, "oxygens_on_one_Si": 16, "O_O_bonds": 0}, "structure_from_the_learned_potentials": {"cell_angstrom": [10.5, 10.5, 29.0], "elements": "O O O Si O Si O Si O O O Si Si O Si O Si O O Si O O O Si Si O O O Si Si O Si O Si O Si O Si O Si O O Si O Si O O O O Si O O O O O O O O O O Si O Si O Si O O O O O Si O Hf Hf O Hf O O O O O O Hf O Hf Hf O Hf O Hf O O O O O Hf Hf Hf O O Hf O Hf O O O O Hf Hf O O O Hf O O O Hf O O Hf O O O Hf O O O O O O Hf O Hf O O O Hf O O Hf O O Hf O O La O Hg O O O Hg O O La Hg O Hg O O La La", "tags": "111010011010001111101001000000111001010101100100101101010011110010001110222112122122121111221112111212121121212122121122212221212111212212121221111111111111111111", "positions_angstrom": [[2.763, 5.791, 9.961], [4.361, 1.192, 16.426], [4.678, 0.349, 9.793], [3.048, 6.274, 8.428], [4.174, 4.068, 11.512], [3.704, 4.766, 5.963], [3.866, 1.414, 7.473], [5.91, 0.65, 16.519], [3.406, 1.442, 11.8], [5.513, 8.206, 5.348], [6.667, 5.243, 12.143], [8.765, 9.824, 6.281], [5.03, 0.634, 8.29], [2.208, 0.648, 5.524], [3.556, 0.088, 10.911], [6.578, 2.108, 16.937], [5.61, 7.104, 8.999], [9.383, 10.277, 16.003], [8.408, 1.512, 9.858], [8.962, 6.721, 6.472], [5.391, 5.623, 9.682], [8.94, 5.704, 7.752], [10.147, 10.12, 5.436], [4.224, 5.524, 10.829], [7.987, 1.631, 8.268], [7.657, 6.452, 5.502], [0.04, 3.918, 8.909], [5.44, 9.821, 7.399], [5.764, 9.775, 5.792], [8.961, 4.293, 8.548], [4.131, 9.338, 11.752], [8.642, 4.98, 16.393], [0.634, 1.399, 8.888], [3.611, 1.467, 5.873], [2.461, 5.691, 5.36], [5.302, 8.161, 11.711], [8.666, 0.412, 7.471], [9.99, 6.533, 12.904], [1.766, 6.825, 7.607], [0.931, 10.32, 9.073], [6.324, 6.992, 7.546], [8.045, 4.453, 9.869], [2.935, 3.004, 11.705], [6.371, 1.542, 8.34], [6.106, 6.777, 5.94], [8.212, 3.983, 15.197], [8.414, 3.063, 7.618], [5.112, 5.533, 5.537], [2.202, 10.184, 10.099], [1.471, 6.856, 5.998], [6.068, 8.088, 10.209], [10.279, 9.388, 9.736], [4.819, 0.511, 5.196], [4.387, 6.777, 11.832], [8.879, 8.308, 6.877], [9.272, 5.576, 11.782], [3.632, 4.993, 7.584], [3.628, 3.132, 5.55], [4.09, 5.201, 18.094], [10.425, 2.429, 11.177], [8.917, 1.864, 11.354], [8.906, 0.713, 12.502], [1.202, 9.896, 5.943], [1.726, 8.403, 5.463], [7.991, 4.622, 11.501], [1.096, 9.805, 7.547], [4.09, 7.516, 8.626], [7.354, 10.024, 5.464], [0.206, 5.56, 13.941], [2.188, 3.106, 10.254], [0.711, 2.73, 9.795], [10.402, 6.494, 5.73], [4.194, 9.27, 23.37], [9.451, 9.265, 23.382], [5.341, 0.517, 23.804], [2.426, 9.182, 19.204], [6.554, 0.405, 20.25], [0.415, 2.265, 21.985], [1.727, 0.011, 17.241], [5.666, 5.769, 21.985], [5.337, 4.019, 23.799], [4.842, 2.679, 18.956], [4.19, 5.766, 23.369], [8.197, 2.265, 21.799], [5.654, 9.313, 19.442], [1.532, 0.517, 22.267], [6.837, 4.16, 20.231], [3.842, 6.5, 16.53], [6.626, 0.25, 15.118], [8.191, 5.507, 19.617], [0.418, 9.266, 21.986], [8.192, 5.768, 21.798], [1.637, 0.515, 20.118], [2.285, 2.568, 17.956], [1.435, 5.638, 18.357], [1.527, 7.515, 22.263], [0.611, 3.785, 18.494], [3.144, 1.94, 19.68], [7.13, 7.792, 20.064], [2.901, 0.521, 23.742], [10.256, 0.225, 17.691], [0.094, 7.511, 23.797], [4.61, 3.323, 17.079], [5.336, 7.517, 23.8], [0.521, 7.513, 12.004], [0.342, 9.03, 18.737], [8.155, 0.517, 23.76], [2.317, 1.338, 15.864], [4.191, 2.266, 23.372], [9.866, 2.147, 17.991], [2.94, 5.763, 21.78], [2.694, 7.88, 17.498], [1.528, 4.015, 22.264], [2.946, 9.278, 21.782], [10.29, 4.688, 16.693], [5.672, 9.27, 21.99], [1.441, 4.18, 14.732], [5.029, 7.715, 15.43], [2.897, 4.018, 23.738], [9.449, 2.262, 23.381], [0.412, 5.764, 21.981], [1.71, 7.505, 20.217], [8.152, 7.517, 23.755], [6.782, 4.017, 22.281], [0.094, 4.014, 23.799], [3.991, 0.021, 19.317], [2.944, 2.264, 21.781], [0.63, 2.349, 15.219], [2.898, 7.519, 23.732], [2.526, 0.13, 14.33], [9.129, 8.728, 19.923], [5.278, 4.932, 15.905], [9.446, 5.763, 23.38], [6.063, 9.861, 17.528], [8.151, 4.016, 23.755], [8.201, 9.274, 21.799], [2.935, 5.971, 19.649], [0.098, 0.514, 23.802], [4.204, 7.839, 19.568], [6.786, 0.518, 22.284], [3.102, 3.291, 15.637], [5.671, 2.267, 21.991], [6.781, 7.518, 22.282], [9.338, 7.03, 18.919], [2.294, 5.91, 15.543], [0.39, 7.125, 16.983], [9.062, 7.667, 13.574], [9.944, 9.421, 12.177], [8.563, 6.58, 16.099], [8.634, 10.258, 18.89], [6.292, 8.375, 12.917], [3.806, 9.179, 14.727], [7.829, 4.684, 17.783], [2.117, 3.526, 12.974], [8.653, 1.757, 14.923], [0.569, 7.31, 9.836], [2.053, 3.946, 20.125], [6.028, 4.996, 14.039], [8.11, 3.08, 12.088], [9.645, 4.207, 19.773], [7.366, 8.425, 14.976], [7.583, 2.244, 19.214]]}, "structure_after_r2SCAN": {"cell_angstrom": [10.5, 10.5, 29.0], "elements": "O O O Si O Si O Si O O O Si Si O Si O Si O O Si O O O Si Si O O O Si Si O Si O Si O Si O Si O Si O O Si O Si O O O O Si O O O O O O O O O O Si O Si O Si O O O O O Si O Hf Hf O Hf O O O O O O Hf O Hf Hf O Hf O Hf O O O O O Hf Hf Hf O O Hf O Hf O O O O Hf Hf O O O Hf O O O Hf O O Hf O O O Hf O O O O O O Hf O Hf O O O Hf O O Hf O O Hf O O La O Hg O O O Hg O O La Hg O Hg O O La La", "tags": "111010011010001111101001000000111001010101100100101101010011110010001110222112122122121111221112111212121121212122121122212221212111212212121221111111111111111111", "positions_angstrom": [[2.752, 5.792, 9.963], [3.798, 0.639, 15.986], [4.698, 0.327, 9.794], [3.048, 6.274, 8.428], [4.142, 4.032, 11.459], [3.704, 4.766, 5.963], [3.866, 1.414, 7.473], [5.334, 0.147, 16.248], [3.428, 1.396, 11.794], [5.513, 8.206, 5.348], [6.608, 5.198, 11.998], [8.765, 9.824, 6.281], [5.03, 0.634, 8.29], [2.208, 0.648, 5.524], [3.57, 0.049, 10.888], [5.936, 1.582, 16.823], [5.605, 7.082, 8.977], [8.872, 9.737, 15.864], [8.416, 1.511, 9.858], [8.962, 6.721, 6.472], [5.368, 5.595, 9.633], [8.94, 5.704, 7.752], [10.147, 10.12, 5.436], [4.211, 5.495, 10.783], [7.987, 1.631, 8.268], [7.657, 6.452, 5.502], [0.04, 3.918, 8.909], [5.44, 9.821, 7.399], [5.764, 9.775, 5.792], [8.961, 4.293, 8.548], [4.139, 9.296, 11.74], [7.843, 4.514, 16.154], [0.619, 1.37, 8.869], [3.611, 1.467, 5.873], [2.461, 5.691, 5.36], [5.308, 8.114, 11.642], [8.666, 0.412, 7.471], [9.97, 6.304, 13.024], [1.766, 6.825, 7.607], [0.924, 10.296, 9.069], [6.324, 6.992, 7.546], [8.041, 4.454, 9.849], [2.935, 2.94, 11.616], [6.371, 1.542, 8.34], [6.106, 6.777, 5.94], [7.428, 3.485, 14.985], [8.414, 3.063, 7.618], [5.112, 5.533, 5.537], [2.224, 10.16, 10.078], [1.471, 6.856, 5.998], [6.071, 8.074, 10.166], [10.313, 9.359, 9.763], [4.819, 0.511, 5.196], [4.371, 6.752, 11.786], [8.879, 8.308, 6.877], [9.169, 5.643, 11.776], [3.632, 4.993, 7.584], [3.628, 3.132, 5.55], [3.696, 4.769, 17.805], [10.44, 2.332, 11.186], [8.922, 1.758, 11.398], [8.849, 0.613, 12.538], [1.202, 9.896, 5.943], [1.726, 8.403, 5.463], [7.975, 4.584, 11.471], [1.096, 9.805, 7.547], [4.09, 7.516, 8.626], [7.354, 10.024, 5.464], [-0.342, 5.062, 14.036], [2.171, 3.044, 10.196], [0.662, 2.694, 9.781], [10.402, 6.494, 5.73], [3.482, 8.504, 23.042], [8.739, 8.499, 23.054], [4.629, -0.249, 23.476], [1.818, 8.4, 19.078], [5.926, -0.321, 19.929], [-0.298, 1.499, 21.657], [1.088, -0.799, 16.594], [4.954, 5.003, 21.657], [4.625, 3.254, 23.471], [3.829, 2.177, 18.562], [3.478, 5.0, 23.041], [7.485, 1.499, 21.471], [4.981, 8.664, 19.113], [0.82, -0.249, 21.939], [6.121, 3.426, 19.897], [3.391, 6.103, 16.25], [6.192, -0.11, 14.907], [7.366, 4.922, 19.309], [-0.295, 8.501, 21.659], [7.48, 5.002, 21.47], [0.872, -0.273, 19.806], [1.015, 1.472, 17.733], [0.917, 4.844, 17.92], [0.814, 6.75, 21.935], [-0.213, 3.153, 18.131], [2.298, 1.253, 19.348], [6.5, 7.042, 19.702], [2.188, -0.244, 23.414], [9.834, -0.311, 17.504], [-0.618, 6.745, 23.469], [4.289, 2.992, 16.806], [4.624, 6.751, 23.472], [0.862, 6.995, 12.491], [-0.226, 8.327, 18.407], [7.443, -0.249, 23.432], [1.761, 0.838, 15.713], [3.479, 1.5, 23.044], [8.939, 1.574, 17.428], [2.228, 4.997, 21.452], [2.127, 7.264, 17.342], [0.816, 3.249, 21.936], [2.233, 8.512, 21.454], [9.422, 4.172, 16.554], [4.96, 8.504, 21.662], [1.108, 3.758, 14.518], [4.473, 7.407, 15.125], [2.185, 3.252, 23.41], [8.736, 1.496, 23.054], [-0.3, 4.998, 21.654], [1.038, 6.673, 19.897], [7.439, 6.752, 23.427], [6.07, 3.252, 21.953], [-0.618, 3.248, 23.471], [3.311, -0.644, 19.036], [2.232, 1.499, 21.453], [0.231, 1.942, 14.897], [2.186, 6.753, 23.404], [1.812, -0.312, 13.879], [8.555, 8.03, 19.62], [4.698, 4.579, 15.486], [8.734, 4.997, 23.053], [5.47, 9.329, 17.222], [7.438, 3.25, 23.427], [7.488, 8.509, 21.471], [2.306, 5.191, 19.3], [-0.614, -0.252, 23.474], [3.596, 7.167, 19.378], [6.074, -0.248, 21.956], [2.516, 2.857, 15.836], [4.959, 1.501, 21.663], [6.069, 6.752, 21.954], [8.75, 6.307, 18.654], [1.846, 5.515, 15.281], [-0.154, 6.524, 16.666], [9.227, 7.526, 13.805], [10.275, 9.402, 13.18], [7.854, 6.097, 15.79], [8.167, 9.662, 18.682], [6.35, 8.254, 12.798], [3.107, 8.684, 14.374], [6.872, 4.256, 17.459], [2.108, 3.41, 12.906], [8.239, 1.368, 14.846], [0.703, 7.606, 10.48], [1.314, 3.2, 19.765], [5.685, 4.771, 13.748], [8.139, 3.056, 12.045], [8.811, 3.5, 19.379], [7.056, 8.126, 14.886], [7.097, 1.537, 19.0]]}, "run_times": ["melt and quench of 2 cells with the learned potential PET-MAD, 64 runs (162 atoms): 2,483 to 5,645 s each on 4 vCPUs (AMD EPYC, Intel Xeon).", "r²SCAN relaxation, 117 runs (162 atoms): 129 to 1,489 s each on 16 vCPUs (AMD EPYC, Intel Xeon).", "HSE06 single point, 3 runs (162 atoms): 426 to 849 s each on 16 vCPUs (AMD EPYC, Intel Xeon)."]}